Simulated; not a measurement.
{"molecule": "Rh(allyl)(CO)", "what": "How (allyl)(carbonyl)rhodium ionises, takes up an electron and breaks into ions, in the gas", "formula": "C4H5ORh", "ligands": {"allyl": "allyl", "CO": "carbonyl"}, "about": "Each species is calculated as one molecule in vacuum, in its lowest form found. Molecules are chosen to fill series, and some have never been made.", "series": ["The ions of M(allyl)(CO), in the gas", "The ions of Rh(CO)X, in the gas", "The ions of Rh(allyl)(CO)ₙ, in the gas", "Ions by the loss of allyl from M(allyl)(CO), in the gas", "Ions by the loss of X from Rh(CO)X, in the gas", "Ions by the loss of allyl from Rh(allyl)(CO)ₙ, in the gas", "Ions by the loss of CO from M(allyl)(CO), in the gas", "Ions by the loss of CO from Rh(CO)X, in the gas", "Ions by the loss of CO from Rh(allyl)(CO)ₙ, in the gas"], "method": {"program": "PySCF 2.15.1, with density fitting. Our own code converges most of its orbitals, by direct minimisation, moves the atoms, and does some of its sums in a faster order.", "structures": "Relaxed in ωB97X-D3(BJ) and def2-TZVP (def2-SVP on C and H past 12 atoms), with core potentials beyond Kr, and with diffuse s and p functions for an anion. Differences of its forces gave the harmonic vibrations. Hirshfeld's charges and spins rest on spherical, spin-restricted Hartree–Fock atoms in their ground configurations, with fractional fillings.", "search": "A neutral's shapes, conformers and spins were searched with the learned potential OrbMol-v2, and then with DFT. Each ion was relaxed in its likely spins, first in def2-SVP, from the neutral's structure, from forms that the potential proposed and, with up to 8 atoms, from stretched and bent ones. It's the lowest form that any start reached, even if its bonds changed. Other isomers weren't searched for, and may lie lower.", "energies": "Differences of single points on those structures, with all electrons and scalar relativity (X2C), in x2c-TZVPPall with diffuse s, p and d functions (on H, x2c-TZVPall with a diffuse s). Each electronic state is the lowest found in ωB97X-D3(BJ), and the other methods start from it. Open shells are unrestricted, and so is a singlet where that was found to lower it. The main method is ωB97M-V, whose VV10 term is added after convergence, and B2GP-PLYP is a double hybrid. Each species has the spin that is lowest in ωB97M-V, unless all three other functionals put another lower. PBE0, and r²SCAN more so, tend to spread a hole or an extra electron too widely, which makes such ions too stable. An anion counts only if it holds its electron, in ωB97M-V and at its own structure, since the energy of one that doesn't depends on the basis.", "CCSD(T)": "On BHandHLYP's determinant of the same state, in x2c-QZVPPall with diffuse s to f functions (on H, x2c-TZVPPall with diffuse s and p). The empty orbitals are cut to the natural ones with fillings over about 10⁻⁴, and MP2 adds the rest. The valence is correlated, with the outer core of groups 1 to 12 and the filled d shell of groups 13 and 14. It isn't extrapolated to a complete basis.", "shared_terms": "Every method's value includes the same spin–orbit shift, from two-component X2C with Boettger's screening, in a split-valence basis, with 30% exact and 70% non-collinear Slater exchange, whose spin part is scaled where a transition metal's spin would otherwise change. In tests that scaling itself lowered a state by up to 0.14 eV (2% of an ionisation energy), and which states had it isn't recorded. The shift can also miss much of a degenerate level's lowering, which matters most in small radicals of heavy metals. Adiabatic values and thresholds are for 0 K, with the same unscaled zero-point energies. Vertical ones have none. An affinity is positive where the anion lies below the neutral.", "neutrals_whose_search_was_refined_in_PBE0-D3(BJ)_in_dft": ["Rh(allyl)(CO)", "allyl", "Rh(allyl)", "CO"]}, "checks_against_measurements": ["On 24 measured vertical ionisation energies of transition metals' compounds (d⁰ and d¹⁰ halides and oxides, metallocenes and two carbonyls), ωB97M-V is off by a mean of 0.22 eV (2.3%), which passes the limit of 5% that was set beforehand, as do its trends. It had no case like this one, so this counts as unchecked.", "On 23 measured adiabatic ionisation energies of transition metals' compounds (small oxides, carbonyls, Cp compounds and three monofluorides), ωB97M-V is off by a mean of 0.22 eV (2.9%), which passes the limit of 5% that was set beforehand, as do its trends. It had no case like this one, so this counts as unchecked.", "On 36 measured adiabatic electron affinities of transition metals' compounds (mostly oxides and carbonyls, with only two halides), ωB97M-V is off by a mean of 0.20 eV (9.8%), which passes the limit of 12% that was set beforehand, as do its trends. It had no case like this one, so this counts as unchecked.", "On 14 measured vertical detachment energies (two thirds of them of metal halides' closed-shell anions), ωB97M-V is off by a mean of 0.13 eV (2.7%), but that is too few to judge. It gave no value for 1 more. Its mean signed error is -2.0%, and its largest is 0.22 eV. Its differences between related molecules are 17% off, and 5 of the 5 that are clearly not zero have the right sign. The other methods' mean errors are PBE0-D3(BJ) 11.1% on 14, r²SCAN-D4 15.0% on 14, B2GP-PLYP-D3(BJ) 5.4% on 14, CCSD(T) 1.2% on 14.", "On 16 measured thresholds of dissociative ionisation (of halomethanes, three hydrides and three carbonyls), ωB97M-V is off by a mean of 0.25 eV (2.1%), which passes the limit of 3% that was set beforehand, as do its trends. It had no case like this one, so this counts as unchecked.", "Vertical affinities and the other thresholds have no check of their own."], "check_of_the_search": "120 of these molecules, of up to 25 atoms, were drawn at random and calculated again from other starts, with twice the search. Of 63 main-group ones, 59 kept their ionisation energies and adiabatic affinity within 0.05 eV (about 0.5% of an ionisation energy), and in 1 a value changed by over 0.2 eV or only one search found the ion. Of 57 with a transition metal, 54 kept their ionisation energies and adiabatic affinity within 0.05 eV (about 0.5% of an ionisation energy), and in none a value changed by over 0.2 eV or only one search found the ion.", "check_in_a_second_code": "Psi4 1.11 repeated ωB97M-V's single points for 56 small molecules drawn at random, from its own first guess and with no search for the electronic state. Of 99 adiabatic ionisation energies and affinities, 88 agree within 0.02 eV (about 0.2% of an ionisation energy, or 1% of an affinity), and 9 differ by over 0.1 eV. In 8 of those Psi4's total energies are the higher, as they would be if it stopped in a higher state. The median difference is 0.3 meV. ", "doubts": ["Some of these results are doubtful; see the notes after them."], "ionisation": {"vertical_ionisation_energy": {"eV": {"ωB97M-V": 7.5, "PBE0-D3(BJ)": 7.55, "r²SCAN-D4": 7.64, "B2GP-PLYP-D3(BJ)": 7.8, "CCSD(T)": 7.69}, "agreement": "They agree on its sign, and span 0.30 eV (4% of ωB97M-V's).", "of_which_eV": {"spin–orbit": -0.02}}, "adiabatic_ionisation_energy": {"eV": {"ωB97M-V": 7.26, "PBE0-D3(BJ)": 7.38, "r²SCAN-D4": 7.53, "B2GP-PLYP-D3(BJ)": 7.65, "CCSD(T)": 7.5}, "agreement": "They agree on its sign, and span 0.39 eV (5% of ωB97M-V's).", "of_which_eV": {"zero-point": 0.01, "spin–orbit": -0.03}}, "the_ion's_relaxation_from_the_neutral's_structure_in_ωB97M-V_eV": -0.26, "the_orbital_that_is_emptied_in_ωB97M-V": {"percent_on": {"Rh 4d": 85, "Rh 5s": 7, "C 2p": 6}, "rms_radius_Å": 1.2, "without_that_electron_it_is_a": "doublet"}}, "attachment": {"vertical_electron_affinity": {"eV": {"ωB97M-V": 0.53, "PBE0-D3(BJ)": 0.65, "r²SCAN-D4": 0.76, "B2GP-PLYP-D3(BJ)": 0.72, "CCSD(T)": 0.69}, "agreement": "They agree on its sign, and span 0.23 eV (43% of ωB97M-V's).", "of_which_eV": {"spin–orbit": 0.0}}, "adiabatic_electron_affinity": {"eV": {"ωB97M-V": 0.78, "PBE0-D3(BJ)": 0.89, "r²SCAN-D4": 1.03, "B2GP-PLYP-D3(BJ)": 0.96, "CCSD(T)": 0.94}, "agreement": "They agree on its sign, and span 0.25 eV (32% of ωB97M-V's).", "of_which_eV": {"zero-point": 0.07, "spin–orbit": 0.0}}, "anion's_vertical_detachment_energy": {"eV": {"ωB97M-V": 1.02, "PBE0-D3(BJ)": 1.1, "r²SCAN-D4": 1.2, "B2GP-PLYP-D3(BJ)": 1.17, "CCSD(T)": 1.13}, "agreement": "They agree on its sign, and span 0.18 eV (18% of ωB97M-V's).", "of_which_eV": {"spin–orbit": 0.0}}, "the_ion's_relaxation_from_the_neutral's_structure_in_ωB97M-V_eV": -0.19, "the_extra_electron's_orbital_in_the_relaxed_anion_in_ωB97M-V": {"percent_on": {"C 2p": 37, "Rh 5s": 26, "Rh 4d": 25, "O 2p": 4, "beyond the free atoms' filled and partly filled shells": 6}, "rms_radius_Å": 2.1, "without_that_electron_it_is_a": "singlet"}}, "breaking": {"a_threshold_is": "The least energy that an electron has to bring, for two parts at rest in their lowest forms. An ion can appear later than that, since no barrier or rate of breaking is calculated, and attachment happens only at the molecule's resonances, which aren't calculated either. A negative threshold means that the step gives out energy. To break a bond into neutrals or an ion pair, an electron usually has to excite the molecule first, which can take several eV more than the energy given. Only the breaks that are listed were calculated, and another, such as one within a ligand or the loss of H2 or HX, may need less.", "breaks": [{"parts": [{"species": "Rh(CO)", "name": "carbonylrhodium", "spins": {"Rh(CO)": "doublet", "Rh(CO)⁺": "triplet", "Rh(CO)⁻": "singlet"}, "in_ωB97M-V_eV": {"adiabatic ionisation energy": 7.68, "adiabatic electron affinity": 0.85}}, {"species": "allyl", "name": "allyl radical", "spins": {"allyl": "doublet", "allyl⁺": "singlet", "allyl⁻": "singlet"}, "in_ωB97M-V_eV": {"adiabatic ionisation energy": 8.01, "adiabatic electron affinity": 0.49}}], "thresholds": [{"bond dissociation energy at 0 K": "Rh(allyl)(CO) → Rh(CO) + allyl", "eV": {"ωB97M-V": 2.71, "PBE0-D3(BJ)": 2.81, "r²SCAN-D4": 2.91, "B2GP-PLYP-D3(BJ)": 3.07, "CCSD(T)": 3.06}, "agreement": "They agree on its sign, and span 0.36 eV (13% of ωB97M-V's).", "of_which_eV": {"zero-point": -0.15, "spin–orbit": -0.08}}, {"dissociative ionisation": "e⁻ + Rh(allyl)(CO) → Rh(CO)⁺ + allyl + 2 e⁻", "eV": {"ωB97M-V": 10.39, "PBE0-D3(BJ)": 10.6, "r²SCAN-D4": 10.86, "B2GP-PLYP-D3(BJ)": 11.04, "CCSD(T)": 10.92}, "agreement": "They agree on its sign, and span 0.65 eV (6% of ωB97M-V's).", "of_which_eV": {"zero-point": -0.15, "spin–orbit": -0.06}, "dissociation_energy_of_Rh(allyl)(CO)⁺_into_these_in_ωB97M-V_eV": 3.13}, {"dissociative ionisation": "e⁻ + Rh(allyl)(CO) → Rh(CO) + allyl⁺ + 2 e⁻", "eV": {"ωB97M-V": 10.72, "PBE0-D3(BJ)": 11.0, "r²SCAN-D4": 11.22, "B2GP-PLYP-D3(BJ)": 11.04, "CCSD(T)": 11.15}, "agreement": "They agree on its sign, and span 0.50 eV (5% of ωB97M-V's).", "of_which_eV": {"zero-point": -0.08, "spin–orbit": -0.08}, "dissociation_energy_of_Rh(allyl)(CO)⁺_into_these_in_ωB97M-V_eV": 3.46}, {"dissociative attachment": "e⁻ + Rh(allyl)(CO) → Rh(CO)⁻ + allyl", "eV": {"ωB97M-V": 1.86, "PBE0-D3(BJ)": 1.64, "r²SCAN-D4": 1.5, "B2GP-PLYP-D3(BJ)": 1.49, "CCSD(T)": 1.6}, "agreement": "They agree on its sign, and span 0.37 eV (20% of ωB97M-V's).", "of_which_eV": {"zero-point": -0.15, "spin–orbit": 0.01}, "dissociation_energy_of_Rh(allyl)(CO)⁻_into_these_in_ωB97M-V_eV": 2.64}, {"dissociative attachment": "e⁻ + Rh(allyl)(CO) → Rh(CO) + allyl⁻", "eV": {"ωB97M-V": 2.22, "PBE0-D3(BJ)": 2.41, "r²SCAN-D4": 2.58, "B2GP-PLYP-D3(BJ)": 2.6, "CCSD(T)": 2.59}, "agreement": "They agree on its sign, and span 0.38 eV (17% of ωB97M-V's).", "of_which_eV": {"zero-point": -0.22, "spin–orbit": -0.08}, "dissociation_energy_of_Rh(allyl)(CO)⁻_into_these_in_ωB97M-V_eV": 3.01}, {"ion pair": "e⁻ + Rh(allyl)(CO) → Rh(CO)⁻ + allyl⁺ + e⁻", "eV": {"ωB97M-V": 9.87, "PBE0-D3(BJ)": 9.82, "r²SCAN-D4": 9.81, "B2GP-PLYP-D3(BJ)": 9.46, "CCSD(T)": 9.69}, "agreement": "They agree on its sign, and span 0.41 eV (4% of ωB97M-V's).", "of_which_eV": {"zero-point": -0.08, "spin–orbit": 0.01}}]}, {"parts": [{"species": "Rh(allyl)", "name": "(allyl)rhodium", "spins": {"Rh(allyl)": "singlet", "Rh(allyl)⁺": "doublet", "Rh(allyl)⁻": "doublet"}, "in_ωB97M-V_eV": {"adiabatic ionisation energy": 6.83, "adiabatic electron affinity": 0.1}}, {"species": "CO", "name": "carbon monoxide", "spins": {"CO": "singlet", "CO⁺": "doublet"}, "in_ωB97M-V_eV": {"adiabatic ionisation energy": 14.21}, "notes": ["No form of CO⁻ was found that holds its electron and lies less than 1 eV above CO, in ωB97X-D3(BJ) and without zero-point energy."]}], "thresholds": [{"bond dissociation energy at 0 K": "Rh(allyl)(CO) → Rh(allyl) + CO", "eV": {"ωB97M-V": 1.81, "PBE0-D3(BJ)": 2.12, "r²SCAN-D4": 2.34, "B2GP-PLYP-D3(BJ)": 2.12, "CCSD(T)": 1.93}, "agreement": "They agree on its sign, and span 0.53 eV (29% of ωB97M-V's).", "of_which_eV": {"zero-point": -0.1, "spin–orbit": 0.0}}, {"dissociative ionisation": "e⁻ + Rh(allyl)(CO) → Rh(allyl)⁺ + CO + 2 e⁻", "eV": {"ωB97M-V": 8.64, "PBE0-D3(BJ)": 8.98, "r²SCAN-D4": 9.27, "B2GP-PLYP-D3(BJ)": 9.24, "CCSD(T)": 8.97}, "agreement": "They agree on its sign, and span 0.63 eV (7% of ωB97M-V's).", "of_which_eV": {"zero-point": -0.07, "spin–orbit": -0.03}, "dissociation_energy_of_Rh(allyl)(CO)⁺_into_these_in_ωB97M-V_eV": 1.38}, {"dissociative ionisation": "e⁻ + Rh(allyl)(CO) → Rh(allyl) + CO⁺ + 2 e⁻", "eV": {"ωB97M-V": 16.02, "PBE0-D3(BJ)": 16.1, "r²SCAN-D4": 16.17, "B2GP-PLYP-D3(BJ)": 16.14, "CCSD(T)": 15.93}, "agreement": "They agree on its sign, and span 0.24 eV (1% of ωB97M-V's).", "of_which_eV": {"zero-point": -0.1, "spin–orbit": 0.0}, "dissociation_energy_of_Rh(allyl)(CO)⁺_into_these_in_ωB97M-V_eV": 8.76}, {"dissociative attachment": "e⁻ + Rh(allyl)(CO) → Rh(allyl)⁻ + CO", "eV": {"ωB97M-V": 1.71, "PBE0-D3(BJ)": 1.84, "r²SCAN-D4": 1.98, "B2GP-PLYP-D3(BJ)": 1.89, "CCSD(T)": 1.61}, "agreement": "They agree on its sign, and span 0.37 eV (22% of ωB97M-V's).", "of_which_eV": {"zero-point": -0.13, "spin–orbit": -0.01}, "dissociation_energy_of_Rh(allyl)(CO)⁻_into_these_in_ωB97M-V_eV": 2.49}, {"ion pair": "e⁻ + Rh(allyl)(CO) → Rh(allyl)⁻ + CO⁺ + e⁻", "eV": {"ωB97M-V": 15.92, "PBE0-D3(BJ)": 15.82, "r²SCAN-D4": 15.81, "B2GP-PLYP-D3(BJ)": 15.92, "CCSD(T)": 15.61}, "agreement": "They agree on its sign, and span 0.31 eV (2% of ωB97M-V's).", "of_which_eV": {"zero-point": -0.12, "spin–orbit": -0.01}}]}], "notes": ["In ωB97M-V the lowest dissociative ionisation here is e⁻ + Rh(allyl)(CO) → Rh(allyl)⁺ + CO + 2 e⁻, at 8.64 eV. It's the lowest in the other methods too.", "In ωB97M-V the lowest dissociative attachment here is e⁻ + Rh(allyl)(CO) → Rh(allyl)⁻ + CO, at 1.71 eV. Another is lower in PBE0-D3(BJ), r²SCAN-D4, B2GP-PLYP-D3(BJ) and CCSD(T)."]}, "structures": [{"species": "Rh(allyl)(CO)", "spin": "singlet", "in_ωB97X-D3(BJ)": {"parts": [{"part": "Rh", "count": 1, "Hirshfeld_charge_e": 0.23}, {"part": "allyl", "count": 1, "distances_Å": {"Rh–C": [2.058, 2.124, 2.194]}, "Hirshfeld_charge_e": -0.11}, {"part": "CO", "count": 1, "distances_Å": {"Rh–C": 1.87}, "Hirshfeld_charge_e": -0.12}], "angles_degrees": {"C–Rh–allyl": [130]}, "zero_point_energy_eV": 2.158, "atoms_Å": "Rh 0.000 0.000 0.000; C 1.360 1.543 0.061; C 0.235 1.931 0.852; C -1.016 1.930 0.234; H 2.311 1.391 0.560; H 1.443 1.912 -0.960; H 0.313 1.968 1.934; H -1.913 2.049 0.834; H -1.103 2.197 -0.817; C 1.293 -1.344 -0.127; O 2.155 -2.094 -0.173"}}, {"species": "Rh(allyl)(CO)⁺", "spin": "doublet", "⟨S²⟩_in_ωB97M-V": 0.76, "spins_relaxed": ["doublet", "quartet"], "starts_relaxed": {"by the learned potential": 28, "by DFT": 3}, "in_ωB97X-D3(BJ)": {"parts": [{"part": "Rh", "count": 1, "Hirshfeld_charge_e": 0.58, "Hirshfeld_spin": 1.0}, {"part": "allyl", "count": 1, "distances_Å": {"Rh–C": [2.077, 2.171, 2.223]}, "Hirshfeld_charge_e": 0.29, "Hirshfeld_spin": -0.01}, {"part": "CO", "count": 1, "distances_Å": {"Rh–C": 2.0}, "Hirshfeld_charge_e": 0.14, "Hirshfeld_spin": 0.01}], "angles_degrees": {"C–Rh–allyl": [136]}, "zero_point_energy_eV": 2.171, "atoms_Å": "Rh 0.000 0.000 0.000; C 1.318 1.593 0.203; C 0.109 1.993 0.853; C -1.058 1.952 0.110; H 2.211 1.433 0.795; H 1.494 1.912 -0.824; H 0.064 2.024 1.938; H -2.025 2.023 0.594; H -1.036 2.148 -0.962; C 1.286 -1.485 -0.373; O 2.071 -2.257 -0.581"}}, {"species": "Rh(allyl)(CO)⁻", "spin": "doublet", "⟨S²⟩_in_ωB97M-V": 0.76, "spins_relaxed": ["doublet", "quartet"], "starts_relaxed": {"by the learned potential": 24, "by DFT": 3}, "in_ωB97X-D3(BJ)": {"parts": [{"part": "Rh", "count": 1, "Hirshfeld_charge_e": -0.09, "Hirshfeld_spin": 0.65}, {"part": "allyl", "count": 1, "distances_Å": {"Rh–C": [2.143, 2.187, 2.253]}, "Hirshfeld_charge_e": -0.52, "Hirshfeld_spin": 0.18}, {"part": "CO", "count": 1, "distances_Å": {"Rh–C": 1.818}, "Hirshfeld_charge_e": -0.38, "Hirshfeld_spin": 0.16}], "angles_degrees": {"C–Rh–allyl": [140]}, "zero_point_energy_eV": 2.092, "atoms_Å": "Rh 0.000 0.000 0.000; C -0.455 1.187 -1.780; C 0.012 2.013 -0.735; C -0.631 2.099 0.521; H 0.144 1.099 -2.680; H -1.522 1.023 -1.914; H 1.018 2.421 -0.822; H -0.176 2.692 1.307; H -1.711 1.981 0.585; C 0.499 -1.645 -0.592; O 0.860 -2.639 -1.086"}}], "notes_on_the_results": {"doubts": ["ωB97M-V is 0.53 eV from CCSD(T) for e⁻ + Rh(allyl)(CO) → Rh(CO)⁺ + allyl + 2 e⁻ (and over 0.35 eV for 3 more thresholds), so the main value is unsure.", "CCSD(T) is unsure, since its triples move it by 0.88 eV for e⁻ + Rh(allyl)(CO) → Rh(CO)⁺ + allyl + 2 e⁻."]}, "run_times": ["ωB97X-D3(BJ) relaxations of a neutral species, with its vibrations, and its single points in four functionals and with spin–orbit coupling, and its ions at that structure, its Hartree–Fock orbitals and its dipole in small fields, in PySCF (11 atoms): 789 s on 8 vCPUs (Intel Xeon).", "CCSD(T) in a quadruple-zeta basis, in PySCF, 12 runs (9 to 11 atoms): 119 to 4,670 s each on 16 vCPUs (AMD EPYC, Intel Xeon).", "search over the ions' shapes, conformers and spins, with the learned potential OrbMol-v2, 4 runs (3 to 11 atoms): 18 to 60 s each on 4 vCPUs (AMD EPYC).", "ωB97X-D3(BJ) relaxations of a cation, with its vibrations, and its single points in four functionals and with spin–orbit coupling, in PySCF (11 atoms): 757 s on 8 vCPUs (AMD EPYC).", "ωB97X-D3(BJ) relaxations of an anion, with its vibrations, and its single points in four functionals and with spin–orbit coupling, in PySCF (11 atoms): 889 s on 8 vCPUs (AMD EPYC).", "search over shapes, conformers and spins, with the learned potential OrbMol-v2 (3 atoms): 13 s on 4 vCPUs (AMD EPYC).", "ωB97X-D3(BJ) relaxations of a neutral species, with its vibrations, and its single points in four functionals and with spin–orbit coupling, and its ions at that structure, its Hartree–Fock orbitals and its dipole in small fields, in PySCF, 4 runs (2 to 9 atoms): 21 to 614 s each on 4 vCPUs (AMD EPYC).", "CCSD(T) in a quadruple-zeta basis, in PySCF, 6 runs (3 atoms): 57 to 170 s each on 8 vCPUs (AMD EPYC, Intel Xeon).", "ωB97X-D3(BJ) relaxations of a cation, with its vibrations, and its single points in four functionals and with spin–orbit coupling, in PySCF, 4 runs (2 to 9 atoms): 26 to 571 s each on 4 vCPUs (AMD EPYC).", "ωB97X-D3(BJ) relaxations of an anion, with its vibrations, and its single points in four functionals and with spin–orbit coupling, in PySCF, 3 runs (3 to 9 atoms): 205 to 757 s each on 4 vCPUs (AMD EPYC).", "CCSD(T) in a quadruple-zeta basis, in PySCF, 5 runs (2 to 8 atoms): 7 to 119 s each on 4 vCPUs (AMD EPYC).", "ωB97X-D3(BJ) relaxations of an anion, in PySCF (2 atoms): 14 s on 4 vCPUs (AMD EPYC)."]}